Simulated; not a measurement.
{"fragment": "Mo(OH)", "formula": "MoHO", "face": "tetragonal MoSi₂(112)", "about": "Part of a network of reactions for the thermal atomic layer deposition of MoSi2 on itself. The slab was cut from the crystal at rev-vdW-DF2's lattice (a = 3.215, c = 7.867 Å), and is 8.3 Å thick, with its lowest 57% of atoms held and Si outermost. In rev-vdW-DF2 it had the lowest surface energy of 19 endings of 9 low-index faces that aren't polar, each in its smallest cell, at chemical potentials midway between those of the film's equilibria with its two neighbouring solids. In rev-vdW-DF2's tests of this slab with Cl, CO and an adatom, a finer k-mesh than the energies' moved an energy of adsorption by up to 0.02 eV (1.8%), a wider cell (where the site was the same) by 0.03 eV (2.3%), and more held layers by 0.09 eV (7.4%), where the percentages are of those energies' mean size. Its outer atoms shift off their symmetric places, in patterns that lie within 0.02 eV a cell of one another. The film is taken to be this form of the crystal, though it may grow in another, or be amorphous.", "method": "Plane-wave PAW DFT. rev-vdW-DF2 made the structures and vibrations, from starts that learned potentials proposed, and r²SCAN+rVV10, optB88-vdW and RPBE are single points on those structures. optB88-vdW is close kin to rev-vdW-DF2, so their agreement shows little, and RPBE has no dispersion, so it binds large fragments too weakly. A star marks what is adsorbed. Each fragment is alone in its cell on a clean face, where a film that grows is crowded and rough. Energies are electronic, with no zero-point energy unless they say so. The slab is Mo24Si60, with its lowest 48 atoms held, in a cell of 1.24 nm² by 25 Å, with a dipole correction. Its k-mesh is 2×2 shifted for structures and 3×3 for energies, which are extrapolated from a Gaussian smearing of 0.2 eV. Each energy had a search for lower electronic states. rev-vdW-DF2's also tested for a magnet, and the other methods have spin only where it found one. Free molecules and solids were relaxed in rev-vdW-DF2 too, in cells and meshes of their own, and each method has one cutoff for them and the slab. Atoms count as bonded within 1.22 times the sum of their covalent radii plus 0.1 Å, and hollows of different stacking aren't told apart. Wavenumbers are with the slab held still, so by the reduced mass the stretch of a bond to one of its atoms is too low, by up to about half where that atom is much the lighter.", "search": "The learned potential PET-MAD relaxed 40 starts, which were made by docking it at random sites. It then tried 16 changes to the lowest. Another learned potential relaxed 96 more starts. DFT relaxed 4 of the proposed structures.", "known_errors": ["Against 9 binding energies of H, O and small molecules on Ru, Rh and Ir, derived from measurements, the mean absolute error was 0.33 eV (29% of the mean size) in rev-vdW-DF2, 0.49 (43%) in r²SCAN+rVV10, 0.33 (29%) in optB88-vdW and 0.29 (25%) in RPBE. In rev-vdW-DF2, all of them were too strong. RPBE's error is mostly that of NH₃ and two alkanes, which it binds too weakly or not at all. In rev-vdW-DF2, 7 differences between them of over 0.2 eV (0.61 on average) were 25% off, and 100% had the right sign. So rev-vdW-DF2 missed our pass mark (0.2 eV and 25%, with differences under 50% off and 85% right in sign). Trends between faces are barely tested. No measured case had a halogen, a precursor or a large ligand, or was on Mo or a compound.", "In all 26 whole reactions that were checked against tabulated enthalpies (of metal halides, carbonyls and RuO₄), all four methods put the way from the gaseous precursor to the film too far uphill, by a mean 1.6 to 1.9 eV a molecule (47% to 57% of the mean size). Their spread doesn't show this error, and how it's shared among the steps is unknown.", "A random 75 early fragments were searched again, about three times as hard and from another seed. In rev-vdW-DF2 that found a state over 0.1 eV lower (3% of a mean formation energy) in 6 of them, by at most 0.8 eV. The larger ones among them had had about 50 to 65 starts on PET-MAD, where later ones have 112."], "first_starts_that_became_something_else_on_PET-MAD": {"Mo* + OH*": 2}, "formation_energy_eV": {"reaction": "Mo(solid) + H2O(g) → Mo(OH)* + 0.5 H2(g)", "rev-vdW-DF2": -0.81, "r²SCAN+rVV10": -0.96, "optB88-vdW": -0.86, "RPBE": -0.79, "range": "0.17 eV, 20% of their mean size (0.15 eV without RPBE)", "signs": "agree"}, "in_rev-vdW-DF2": {"bonded": "Mo to 2 Mo and 5 Si", "bonds_to_the_slab_Å": {"Mo1–Si(s)": [2.5, 2.53, 2.53, 2.59, 2.62], "Mo1–Mo(s)": [3.24, 3.25]}, "own_bonds_Å": {"Mo1–O2": 1.89, "O2–H3": 0.97}, "bader_charge_e": 0.15, "bader_charges_e": {"Mo1": 0.67, "O2": -1.09, "H3": 0.58}, "work_function_eV": {"clean": 4.58, "with_it": 4.33}, "d_band_centre_of_the_bonded_atoms_when_clean_eV": -0.28, "largest_move_of_a_slab_atom_Å": 0.29, "wavenumbers_cm-1": "70 86 174 177 212 304 425 655 3718", "poses_and_their_eV_above_it_on_the_structures_mesh": [["Mo to 2 Mo and 5 Si", 0.0], ["Mo to 2 Mo and 5 Si; O to 1 Si", 0.25], ["Mo to 2 Mo and 5 Si; O to 1 Si", 0.27]], "structure_Å": "Mo1 0.00 0.00 0.83; O2 -0.12 -0.13 2.71; H3 -0.60 -0.64 3.39; Si(s) 0.02 0.03 -1.79; Mo(s) -0.76 2.46 -1.15; Mo(s) 2.46 -0.74 -1.15; Si(s) -1.58 -1.58 -0.47; Si(s) 1.60 1.56 -0.29; Si(s) -2.25 0.83 0.04; Si(s) 0.82 -2.26 0.04"}, "run_times": ["a search for a fragment's poses with the learned potential PET-MAD (87 atoms): 224 s on 16 vCPUs (AMD EPYC).", "relaxations with a learned potential, and not DFT (87 atoms): 14 s on one shared H100.", "rev-vdW-DF2 relaxation of a slab, 5 runs (84 to 87 atoms): 23 to 153 s each on 16 vCPUs (AMD EPYC).", "rev-vdW-DF2 single point on a slab, with a search for lower electronic states, 3 runs (84 to 87 atoms): 16 to 277 s each on 16 vCPUs (AMD EPYC).", "r²SCAN+rVV10 single point on a slab, with a search for lower electronic states, 2 runs (84 to 87 atoms): 92 to 111 s each on 16 vCPUs (AMD EPYC).", "optB88-vdW single point on a slab, with a search for lower electronic states, 2 runs (84 to 87 atoms): 29 to 34 s each on 16 vCPUs (AMD EPYC).", "RPBE single point on a slab, with a search for lower electronic states, 2 runs (84 to 87 atoms): 41 s each on 16 vCPUs (AMD EPYC).", "rev-vdW-DF2 force constants of an adsorbate by finite differences in the DFT code (87 atoms): 290 s on 16 vCPUs (AMD EPYC)."]}